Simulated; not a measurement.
{"material": "amorphous Y₀.₇Mg₀.₃O₁.₃₅ on GaN", "family": "amorphous insulators on GaN and silicon carbide", "design": {"channel": "GaN", "host": "Y", "guest": "Mg", "share": 0.3, "nitrogen": 0}, "what": "one periodic stack of amorphous Y₀.₇Mg₀.₃O₁.₃₅ and GaN(0001), with two interfaces", "formula": "Ga120Mg14Y32H18N120O71", "method": "Quenched from the melt with the learned potential PET-MAD, and partly relaxed in r²SCAN with the channel's inner planes held. The barriers use this stack's line-up, HSE06 edges for the channel, and dielectric-dependent PBE0 edges for the vibrating glass. The channel is two mirrored halves, whose backs are capped with hydrogen and face each other across a gap.", "check_against_measurements": {"summary": "Barriers for holes were compared with 18 photoemission values from three groups, mostly of simple oxides on GaN. A change of insulator within one group's values was 0.63 eV off, against 1.03 eV for predicting no change, but among the metal oxides alone it was hardly better than predicting no change. Barriers for electrons failed the same check (1.6 eV off, no better than no change), and oxynitrides, the interface's own dipole and the other properties are unchecked.", "properties": {"barrier for holes": {"bar": "missed, with an error in a change of 0.63 eV, where 0.5 was allowed and predicting no change gives 1.03", "least_change_taken_as_resolved": "0.65 eV"}}, "failed": {"barrier for electrons": "an error in a change of 1.63 eV, against a bar of 0.50 and 1.60 for predicting no change"}}, "known_limit": "Against 12 measured cases on GaN and SiC, ten of this method's conduction edges were within about 0.8 eV, as often high as low. MgO's was about 3 eV too low, and that of an oxide of Al and Ti 1.5 eV too high. So a change in the barrier for electrons between insulators was no better than predicting none.", "caveats": ["By our own rule, a cell is partly crystallised if its cations' strongest Bragg peak is over half a perfect crystal's. Glassy ones have 0.15 to 0.4 of it, and some lie between.", "The hybrid's gaps of these glasses can miss those of real films by about 2 eV either way. Silica's is 9.9 eV against a measured 8.9 (Afanas'ev and Stesmans, 2000), and MgO's barriers on GaN are 2.3 eV for holes and 0.1 for electrons, against a measured 1.2 and 2.8 (Supardan and colleagues, 2019)."], "quench_ps": 13.8, "partly_crystallised": false, "strongest_bragg_peak_of_the_cations": 0.291, "barriers_ev": {"electrons": 1.825, "holes": 0.663}, "r2scan_gap_at_one_k_point_ev": 2.382, "largest_force_left_ev_angstrom": 0.082, "structure_from_learned_potential": {"lattice_angstrom": [[9.567, 5.524, 0.0], [-9.567, 5.524, 0.0], [0.0, 0.0, 45.398]], "sites_fractional": [["Ga", 0.9998, 0.4969, 0.6164], ["Ga", 0.1657, 0.8288, 0.6195], ["Ga", 0.9994, 0.0014, 0.6198], ["Ga", 0.1696, 0.3352, 0.6161], ["Ga", 0.3361, 0.6663, 0.6189], ["Ga", 0.3312, 0.1659, 0.6173], ["Ga", 0.4984, 0.495, 0.619], ["Ga", 0.6687, 0.8345, 0.6202], ["Ga", 0.499, 0.0003, 0.6075], ["Ga", 0.6653, 0.3327, 0.6158], ["Ga", 0.8313, 0.6653, 0.6195], ["Ga", 0.8288, 0.1613, 0.6183], ["N", 0.1682, 0.6648, 0.6041], ["N", 0.3293, 0.9966, 0.6035], ["N", 0.1644, 0.1641, 0.6034], ["N", 0.3373, 0.5032, 0.6036], ["N", 0.5025, 0.8336, 0.6036], ["N", 0.4978, 0.3304, 0.6028], ["N", 0.6655, 0.6666, 0.6051], ["N", 0.8325, 0.9972, 0.6043], ["N", 0.6672, 0.1662, 0.6022], ["N", 0.8342, 0.5014, 0.6037], ["N", 0.0001, 0.8331, 0.6054], ["N", 0.9964, 0.3287, 0.6033], ["Ga", 0.1672, 0.6667, 0.5611], ["Ga", 0.3299, 0.9995, 0.5597], ["Ga", 0.1655, 0.1658, 0.5608], ["Ga", 0.3343, 0.5005, 0.5609], ["Ga", 0.5007, 0.8304, 0.5599], ["Ga", 0.4994, 0.3335, 0.5604], ["Ga", 0.6667, 0.6665, 0.5617], ["Ga", 0.8335, 0.9993, 0.5613], ["Ga", 0.6696, 0.169, 0.5591], ["Ga", 0.8341, 0.5014, 0.5607], ["Ga", 0.9995, 0.8334, 0.5618], ["Ga", 0.9996, 0.3326, 0.5607], ["N", 0.0, 0.5, 0.5467], ["N", 0.1667, 0.8333, 0.5467], ["N", 0.0, 0.0, 0.5467], ["N", 0.1667, 0.3333, 0.5467], ["N", 0.3333, 0.6667, 0.5467], ["N", 0.3333, 0.1667, 0.5467], ["N", 0.5, 0.5, 0.5467], ["N", 0.6667, 0.8333, 0.5467], ["N", 0.5, 0.0, 0.5467], ["N", 0.6667, 0.3333, 0.5467], ["N", 0.8333, 0.6667, 0.5467], ["N", 0.8333, 0.1667, 0.5467], ["Ga", 0.0, 0.5, 0.5036], ["Ga", 0.1667, 0.8333, 0.5036], ["Ga", 0.0, 0.0, 0.5036], ["Ga", 0.1667, 0.3333, 0.5036], ["Ga", 0.3333, 0.6667, 0.5036], ["Ga", 0.3333, 0.1667, 0.5036], ["Ga", 0.5, 0.5, 0.5036], ["Ga", 0.6667, 0.8333, 0.5036], ["Ga", 0.5, 0.0, 0.5036], ["Ga", 0.6667, 0.3333, 0.5036], ["Ga", 0.8333, 0.6667, 0.5036], ["Ga", 0.8333, 0.1667, 0.5036], ["N", 0.1667, 0.6667, 0.4895], ["N", 0.3333, 1.0, 0.4895], ["N", 0.1667, 0.1667, 0.4895], ["N", 0.3333, 0.5, 0.4895], ["N", 0.5, 0.8333, 0.4895], ["N", 0.5, 0.3333, 0.4895], ["N", 0.6667, 0.6667, 0.4895], ["N", 0.8333, 1.0, 0.4895], ["N", 0.6667, 0.1667, 0.4895], ["N", 0.8333, 0.5, 0.4895], ["N", 0.0, 0.8333, 0.4895], ["N", 1.0, 0.3333, 0.4895], ["Ga", 0.1667, 0.6667, 0.4464], ["Ga", 0.3333, 1.0, 0.4464], ["Ga", 0.1667, 0.1667, 0.4464], ["Ga", 0.3333, 0.5, 0.4464], ["Ga", 0.5, 0.8333, 0.4464], ["Ga", 0.5, 0.3333, 0.4464], ["Ga", 0.6667, 0.6667, 0.4464], ["Ga", 0.8333, 1.0, 0.4464], ["Ga", 0.6667, 0.1667, 0.4464], ["Ga", 0.8333, 0.5, 0.4464], ["Ga", 0.0, 0.8333, 0.4464], ["Ga", 1.0, 0.3333, 0.4464], ["N", 0.0, 0.5, 0.4323], ["N", 0.1667, 0.8333, 0.4323], ["N", 0.0, 0.0, 0.4323], ["N", 0.1667, 0.3333, 0.4323], ["N", 0.3333, 0.6667, 0.4323], ["N", 0.3333, 0.1667, 0.4323], ["N", 0.5, 0.5, 0.4323], ["N", 0.6667, 0.8333, 0.4323], ["N", 0.5, 0.0, 0.4323], ["N", 0.6667, 0.3333, 0.4323], ["N", 0.8333, 0.6667, 0.4323], ["N", 0.8333, 0.1667, 0.4323], ["Ga", 0.0, 0.5, 0.3892], ["Ga", 0.1667, 0.8333, 0.3892], ["Ga", 0.0, 0.0, 0.3892], ["Ga", 0.1667, 0.3333, 0.3892], ["Ga", 0.3333, 0.6667, 0.3892], ["Ga", 0.3333, 0.1667, 0.3892], ["Ga", 0.5, 0.5, 0.3892], ["Ga", 0.6667, 0.8333, 0.3892], ["Ga", 0.5, 0.0, 0.3892], ["Ga", 0.6667, 0.3333, 0.3892], ["Ga", 0.8333, 0.6667, 0.3892], ["Ga", 0.8333, 0.1667, 0.3892], ["N", 0.1667, 0.6667, 0.3751], ["N", 0.3333, 1.0, 0.3751], ["N", 0.1667, 0.1667, 0.3751], ["N", 0.3333, 0.5, 0.3751], ["N", 0.5, 0.8333, 0.3751], ["N", 0.5, 0.3333, 0.3751], ["N", 0.6667, 0.6667, 0.3751], ["N", 0.8333, 1.0, 0.3751], ["N", 0.6667, 0.1667, 0.3751], ["N", 0.8333, 0.5, 0.3751], ["N", 0.0, 0.8333, 0.3751], ["N", 1.0, 0.3333, 0.3751], ["H", 0.3333, 1.0, 0.3526], ["H", 0.1667, 0.1667, 0.3526], ["H", 0.3333, 0.5, 0.3526], ["H", 0.5, 0.8333, 0.3526], ["H", 0.6667, 0.6667, 0.3526], ["H", 0.6667, 0.1667, 0.3526], ["H", 0.8333, 0.5, 0.3526], ["H", 0.0, 0.8333, 0.3526], ["H", 1.0, 0.3333, 0.3526], ["Ga", 0.0013, 0.5009, 0.9991], ["Ga", 0.1678, 0.8389, 0.9979], ["Ga", 0.994, 0.9971, 0.0], ["Ga", 0.1664, 0.3342, 0.0008], ["Ga", 0.3323, 0.6725, 0.9976], ["Ga", 0.3333, 0.1696, 0.9993], ["Ga", 0.5022, 0.5045, 0.9989], ["Ga", 0.6619, 0.83, 0.0007], ["Ga", 0.4959, 0.9996, 0.9995], ["Ga", 0.667, 0.3366, 0.0091], ["Ga", 0.8394, 0.6691, 0.0006], ["Ga", 0.8339, 0.1723, 0.0017], ["N", 0.1656, 0.6707, 0.0131], ["N", 0.3326, 0.0036, 0.0138], ["N", 0.1654, 0.1658, 0.0138], ["N", 0.3351, 0.5045, 0.013], ["N", 0.4978, 0.8356, 0.014], ["N", 0.4987, 0.3363, 0.0142], ["N", 0.6692, 0.6662, 0.0143], ["N", 0.8288, 0.0015, 0.0143], ["N", 0.663, 0.1666, 0.0148], ["N", 0.8358, 0.5006, 0.0153], ["N", 0.0029, 0.8365, 0.0144], ["N", 0.0011, 0.3361, 0.015], ["Ga", 0.1673, 0.6679, 0.0563], ["Ga", 0.3326, 0.9999, 0.0568], ["Ga", 0.1661, 0.1662, 0.0569], ["Ga", 0.3337, 0.5015, 0.0565], ["Ga", 0.4992, 0.833, 0.0569], ["Ga", 0.4973, 0.3337, 0.0581], ["Ga", 0.6671, 0.6665, 0.0571], ["Ga", 0.8329, 0.9996, 0.0572], ["Ga", 0.6659, 0.1642, 0.0584], ["Ga", 0.8363, 0.5024, 0.0585], ["Ga", 0.0015, 0.8343, 0.0571], ["Ga", 0.0007, 0.3342, 0.0575], ["N", 0.0, 0.5, 0.0713], ["N", 0.1667, 0.8333, 0.0713], ["N", 0.0, 0.0, 0.0713], ["N", 0.1667, 0.3333, 0.0713], ["N", 0.3333, 0.6667, 0.0713], ["N", 0.3333, 0.1667, 0.0713], ["N", 0.5, 0.5, 0.0713], ["N", 0.6667, 0.8333, 0.0713], ["N", 0.5, 0.0, 0.0713], ["N", 0.6667, 0.3333, 0.0713], ["N", 0.8333, 0.6667, 0.0713], ["N", 0.8333, 0.1667, 0.0713], ["Ga", 0.0, 0.5, 0.1144], ["Ga", 0.1667, 0.8333, 0.1144], ["Ga", 0.0, 0.0, 0.1144], ["Ga", 0.1667, 0.3333, 0.1144], ["Ga", 0.3333, 0.6667, 0.1144], ["Ga", 0.3333, 0.1667, 0.1144], ["Ga", 0.5, 0.5, 0.1144], ["Ga", 0.6667, 0.8333, 0.1144], ["Ga", 0.5, 0.0, 0.1144], ["Ga", 0.6667, 0.3333, 0.1144], ["Ga", 0.8333, 0.6667, 0.1144], ["Ga", 0.8333, 0.1667, 0.1144], ["N", 0.1667, 0.6667, 0.1285], ["N", 0.3333, 1.0, 0.1285], ["N", 0.1667, 0.1667, 0.1285], ["N", 0.3333, 0.5, 0.1285], ["N", 0.5, 0.8333, 0.1285], ["N", 0.5, 0.3333, 0.1285], ["N", 0.6667, 0.6667, 0.1285], ["N", 0.8333, 1.0, 0.1285], ["N", 0.6667, 0.1667, 0.1285], ["N", 0.8333, 0.5, 0.1285], ["N", 0.0, 0.8333, 0.1285], ["N", 1.0, 0.3333, 0.1285], ["Ga", 0.1667, 0.6667, 0.1716], ["Ga", 0.3333, 1.0, 0.1716], ["Ga", 0.1667, 0.1667, 0.1716], ["Ga", 0.3333, 0.5, 0.1716], ["Ga", 0.5, 0.8333, 0.1716], ["Ga", 0.5, 0.3333, 0.1716], ["Ga", 0.6667, 0.6667, 0.1716], ["Ga", 0.8333, 1.0, 0.1716], ["Ga", 0.6667, 0.1667, 0.1716], ["Ga", 0.8333, 0.5, 0.1716], ["Ga", 0.0, 0.8333, 0.1716], ["Ga", 1.0, 0.3333, 0.1716], ["N", 0.0, 0.5, 0.1857], ["N", 0.1667, 0.8333, 0.1857], ["N", 0.0, 0.0, 0.1857], ["N", 0.1667, 0.3333, 0.1857], ["N", 0.3333, 0.6667, 0.1857], ["N", 0.3333, 0.1667, 0.1857], ["N", 0.5, 0.5, 0.1857], ["N", 0.6667, 0.8333, 0.1857], ["N", 0.5, 0.0, 0.1857], ["N", 0.6667, 0.3333, 0.1857], ["N", 0.8333, 0.6667, 0.1857], ["N", 0.8333, 0.1667, 0.1857], ["Ga", 0.0, 0.5, 0.2288], ["Ga", 0.1667, 0.8333, 0.2288], ["Ga", 0.0, 0.0, 0.2288], ["Ga", 0.1667, 0.3333, 0.2288], ["Ga", 0.3333, 0.6667, 0.2288], ["Ga", 0.3333, 0.1667, 0.2288], ["Ga", 0.5, 0.5, 0.2288], ["Ga", 0.6667, 0.8333, 0.2288], ["Ga", 0.5, 0.0, 0.2288], ["Ga", 0.6667, 0.3333, 0.2288], ["Ga", 0.8333, 0.6667, 0.2288], ["Ga", 0.8333, 0.1667, 0.2288], ["N", 0.1667, 0.6667, 0.2429], ["N", 0.3333, 1.0, 0.2429], ["N", 0.1667, 0.1667, 0.2429], ["N", 0.3333, 0.5, 0.2429], ["N", 0.5, 0.8333, 0.2429], ["N", 0.5, 0.3333, 0.2429], ["N", 0.6667, 0.6667, 0.2429], ["N", 0.8333, 1.0, 0.2429], ["N", 0.6667, 0.1667, 0.2429], ["N", 0.8333, 0.5, 0.2429], ["N", 0.0, 0.8333, 0.2429], ["N", 1.0, 0.3333, 0.2429], ["H", 0.3333, 1.0, 0.2654], ["H", 0.1667, 0.1667, 0.2654], ["H", 0.3333, 0.5, 0.2654], ["H", 0.5, 0.8333, 0.2654], ["H", 0.6667, 0.6667, 0.2654], ["H", 0.6667, 0.1667, 0.2654], ["H", 0.8333, 0.5, 0.2654], ["H", 0.0, 0.8333, 0.2654], ["H", 1.0, 0.3333, 0.2654], ["Mg", 0.2235, 0.9495, 0.7969], ["Y", 0.6174, 0.0989, 0.7459], ["Y", 0.9229, 0.8731, 0.8771], ["O", 0.8425, 0.8429, 0.7171], ["Mg", 0.3391, 0.0289, 0.9396], ["O", 0.5846, 0.9202, 0.7785], ["Y", 0.5401, 0.2503, 0.8103], ["Y", 0.3248, 0.2227, 0.8684], ["Mg", 0.9964, 0.9084, 0.7516], ["Y", 0.0327, 0.0762, 0.8173], ["O", 0.4961, 0.0191, 0.959], ["O", 0.9954, 0.4857, 0.7756], ["O", 0.9971, 0.0043, 0.6612], ["O", 0.1263, 0.0406, 0.7797], ["O", 0.6425, 0.3155, 0.9183], ["O", 0.375, 0.5991, 0.8396], ["Y", 0.1829, 0.1954, 0.6853], ["O", 0.9658, 0.2281, 0.8014], ["O", 0.6495, 0.0457, 0.9093], ["O", 0.3346, 0.6844, 0.9573], ["O", 0.7891, 0.2353, 0.8615], ["O", 0.3581, 0.7016, 0.6587], ["O", 0.3242, 0.1574, 0.6573], ["O", 0.1495, 0.008, 0.7182], ["Y", 0.6776, 0.8171, 0.7531], ["O", 0.1883, 0.2723, 0.8426], ["Y", 0.231, 0.9005, 0.8615], ["O", 0.9741, 0.1678, 0.9143], ["Y", 0.0136, 0.2765, 0.872], ["O", 0.2067, 0.3459, 0.7658], ["O", 0.0273, 0.7584, 0.7703], ["O", 0.3242, 0.6281, 0.7783], ["O", 0.5101, 0.5013, 0.9581], ["Y", 0.6312, 0.6501, 0.6864], ["Y", 0.215, 0.4415, 0.8105], ["O", 0.7463, 0.6905, 0.8502], ["Mg", 0.4946, 0.3555, 0.9299], ["O", 0.4883, 0.3552, 0.778], ["Y", 0.1791, 0.6817, 0.7586], ["O", 0.9696, 0.9895, 0.96], ["Y", 0.3223, 0.5036, 0.9326], ["Mg", 0.5975, 0.179, 0.885], ["O", 0.3184, 0.3176, 0.9096], ["Mg", 0.562, 0.49, 0.7463], ["O", 0.1712, 0.3435, 0.6558], ["O", 0.5732, 0.8831, 0.8507], ["O", 0.6704, 0.4847, 0.7119], ["Mg", 0.9968, 0.3112, 0.6706], ["O", 0.8637, 0.6604, 0.9614], ["O", 0.5148, 0.6229, 0.7287], ["Mg", 0.6606, 0.18, 0.9414], ["Mg", 0.2262, 0.5923, 0.8742], ["Mg", 0.3125, 0.9843, 0.7243], ["O", 0.5474, 0.2966, 0.8584], ["Y", 0.8261, 0.4636, 0.6846], ["O", 0.7276, 0.636, 0.767], ["Y", 0.8267, 0.0195, 0.6947], ["O", 0.4933, 0.0956, 0.7041], ["O", 0.8187, 0.1555, 0.6585], ["O", 0.1579, 0.3278, 0.9604], ["O", 0.1458, 0.0239, 0.8915], ["O", 0.3819, 0.0499, 0.7645], ["Mg", 0.7771, 0.0621, 0.7918], ["O", 0.6678, 0.3197, 0.6554], ["Y", 0.5018, 0.2873, 0.685], ["Y", 0.427, 0.8487, 0.9202], ["O", 0.8215, 0.1926, 0.9614], ["O", 0.2089, 0.7453, 0.8942], ["Y", 0.71, 0.672, 0.9349], ["O", 0.3987, 0.0323, 0.8973], ["Y", 0.99, 0.3051, 0.7481], ["O", 0.8181, 0.085, 0.7475], ["O", 0.3059, 0.8104, 0.7163], ["O", 0.6599, 0.8423, 0.661], ["Y", 0.8822, 0.368, 0.8178], ["O", 0.9022, 0.046, 0.8563], ["O", 0.4058, 0.6665, 0.8998], ["O", 0.3633, 0.3177, 0.7157], ["O", 0.6521, 0.8116, 0.9607], ["O", 0.9983, 0.4923, 0.9591], ["O", 0.739, 0.8425, 0.9022], ["Y", 0.5615, 0.6888, 0.8683], ["O", 0.0806, 0.4688, 0.8435], ["Y", 0.8517, 0.5408, 0.7505], ["O", 0.0005, 0.4813, 0.6577], ["Y", 0.1753, 0.6387, 0.6861], ["O", 0.6961, 0.2048, 0.791], ["Y", 0.4382, 0.7966, 0.8129], ["O", 0.0362, 0.8765, 0.8358], ["O", 0.3447, 0.1859, 0.9583], ["Y", 0.7933, 0.002, 0.9374], ["Y", 0.1426, 0.1428, 0.9334], ["O", 0.7738, 0.485, 0.8214], ["O", 0.2586, 0.8154, 0.8179], ["O", 0.8105, 0.3374, 0.7258], ["O", 0.1593, 0.5161, 0.7247], ["Mg", 0.0021, 0.3361, 0.9403], ["Y", 0.2939, 0.209, 0.7574], ["O", 0.1676, 0.8175, 0.6598], ["Y", 0.0086, 0.833, 0.686], ["O", 0.3254, 0.0931, 0.8294], ["Mg", 0.728, 0.0286, 0.8706], ["O", 0.0155, 0.2187, 0.7051], ["Y", 0.4834, 0.906, 0.6821], ["O", 0.5831, 0.5312, 0.8989], ["O", 0.6156, 0.9228, 0.7151], ["O", 0.1847, 0.8598, 0.9568], ["O", 0.8393, 0.9068, 0.7907], ["O", 0.1226, 0.4481, 0.9057], ["O", 0.9909, 0.6452, 0.7114], ["Mg", 0.3207, 0.5175, 0.7419], ["O", 0.8911, 0.6755, 0.9009], ["Y", 0.0407, 0.6698, 0.932], ["Y", 0.7294, 0.4988, 0.8726], ["Y", 0.8514, 0.7151, 0.8083], ["O", 0.5061, 0.4776, 0.6587], ["O", 0.8264, 0.6598, 0.6608]]}, "structure_after_r2scan": {"lattice_angstrom": [[9.567, 5.524, 0.0], [-9.567, 5.524, 0.0], [0.0, 0.0, 45.398]], "sites_fractional": [["Ga", 0.0003, 0.496, 0.6167], ["Ga", 0.1655, 0.8278, 0.6197], ["Ga", 0.9998, 0.0004, 0.6202], ["Ga", 0.1704, 0.3343, 0.6164], ["Ga", 0.3366, 0.6663, 0.6189], ["Ga", 0.3318, 0.1651, 0.6175], ["Ga", 0.4991, 0.4945, 0.6193], ["Ga", 0.6694, 0.8341, 0.6205], ["Ga", 0.4999, 0.0002, 0.6079], ["Ga", 0.6661, 0.3323, 0.6161], ["Ga", 0.8318, 0.6646, 0.6199], ["Ga", 0.8301, 0.1609, 0.6187], ["N", 0.1683, 0.6639, 0.6041], ["N", 0.3297, 0.9957, 0.6035], ["N", 0.1649, 0.1634, 0.6035], ["N", 0.3378, 0.5026, 0.6037], ["N", 0.5034, 0.8335, 0.6036], ["N", 0.4986, 0.33, 0.6029], ["N", 0.6662, 0.6661, 0.6052], ["N", 0.8334, 0.9969, 0.6044], ["N", 0.6685, 0.1661, 0.6024], ["N", 0.835, 0.5011, 0.6038], ["N", 0.0001, 0.8325, 0.6055], ["N", 0.9975, 0.3284, 0.6034], ["Ga", 0.1671, 0.6665, 0.5613], ["Ga", 0.3299, 0.9994, 0.56], ["Ga", 0.1654, 0.1657, 0.561], ["Ga", 0.3345, 0.5004, 0.5611], ["Ga", 0.5008, 0.8304, 0.5601], ["Ga", 0.4995, 0.3335, 0.5607], ["Ga", 0.6668, 0.6665, 0.562], ["Ga", 0.8337, 0.9993, 0.5616], ["Ga", 0.6698, 0.1691, 0.5594], ["Ga", 0.8342, 0.5016, 0.561], ["Ga", 0.9994, 0.8333, 0.5621], ["Ga", 0.9997, 0.3326, 0.5609], ["N", 0.0, 0.5, 0.5467], ["N", 0.1667, 0.8333, 0.5467], ["N", 0.0, 0.0, 0.5467], ["N", 0.1667, 0.3333, 0.5467], ["N", 0.3333, 0.6667, 0.5467], ["N", 0.3333, 0.1667, 0.5467], ["N", 0.5, 0.5, 0.5467], ["N", 0.6667, 0.8333, 0.5467], ["N", 0.5, 0.0, 0.5467], ["N", 0.6667, 0.3333, 0.5467], ["N", 0.8333, 0.6667, 0.5467], ["N", 0.8333, 0.1667, 0.5467], ["Ga", 0.0, 0.5, 0.5036], ["Ga", 0.1667, 0.8333, 0.5036], ["Ga", 0.0, 0.0, 0.5036], ["Ga", 0.1667, 0.3333, 0.5036], ["Ga", 0.3333, 0.6667, 0.5036], ["Ga", 0.3333, 0.1667, 0.5036], ["Ga", 0.5, 0.5, 0.5036], ["Ga", 0.6667, 0.8333, 0.5036], ["Ga", 0.5, 0.0, 0.5036], ["Ga", 0.6667, 0.3333, 0.5036], ["Ga", 0.8333, 0.6667, 0.5036], ["Ga", 0.8333, 0.1667, 0.5036], ["N", 0.1667, 0.6667, 0.4895], ["N", 0.3333, 1.0, 0.4895], ["N", 0.1667, 0.1667, 0.4895], ["N", 0.3333, 0.5, 0.4895], ["N", 0.5, 0.8333, 0.4895], ["N", 0.5, 0.3333, 0.4895], ["N", 0.6667, 0.6667, 0.4895], ["N", 0.8333, 1.0, 0.4895], ["N", 0.6667, 0.1667, 0.4895], ["N", 0.8333, 0.5, 0.4895], ["N", 0.0, 0.8333, 0.4895], ["N", 1.0, 0.3333, 0.4895], ["Ga", 0.1667, 0.6667, 0.4464], ["Ga", 0.3333, 1.0, 0.4464], ["Ga", 0.1667, 0.1667, 0.4464], ["Ga", 0.3333, 0.5, 0.4464], ["Ga", 0.5, 0.8333, 0.4464], ["Ga", 0.5, 0.3333, 0.4464], ["Ga", 0.6667, 0.6667, 0.4464], ["Ga", 0.8333, 1.0, 0.4464], ["Ga", 0.6667, 0.1667, 0.4464], ["Ga", 0.8333, 0.5, 0.4464], ["Ga", 0.0, 0.8333, 0.4464], ["Ga", 1.0, 0.3333, 0.4464], ["N", 0.0, 0.5, 0.4323], ["N", 0.1667, 0.8333, 0.4323], ["N", 0.0, 0.0, 0.4323], ["N", 0.1667, 0.3333, 0.4323], ["N", 0.3333, 0.6667, 0.4323], ["N", 0.3333, 0.1667, 0.4323], ["N", 0.5, 0.5, 0.4323], ["N", 0.6667, 0.8333, 0.4323], ["N", 0.5, 0.0, 0.4323], ["N", 0.6667, 0.3333, 0.4323], ["N", 0.8333, 0.6667, 0.4323], ["N", 0.8333, 0.1667, 0.4323], ["Ga", 0.0, 0.5, 0.3892], ["Ga", 0.1667, 0.8333, 0.3892], ["Ga", 0.0, 0.0, 0.3892], ["Ga", 0.1667, 0.3333, 0.3892], ["Ga", 0.3333, 0.6667, 0.3892], ["Ga", 0.3333, 0.1667, 0.3892], ["Ga", 0.5, 0.5, 0.3892], ["Ga", 0.6667, 0.8333, 0.3892], ["Ga", 0.5, 0.0, 0.3892], ["Ga", 0.6667, 0.3333, 0.3892], ["Ga", 0.8333, 0.6667, 0.3892], ["Ga", 0.8333, 0.1667, 0.3892], ["N", 0.1667, 0.6667, 0.3751], ["N", 0.3333, 1.0, 0.3751], ["N", 0.1667, 0.1667, 0.3751], ["N", 0.3333, 0.5, 0.3751], ["N", 0.5, 0.8333, 0.3751], ["N", 0.5, 0.3333, 0.3751], ["N", 0.6667, 0.6667, 0.3751], ["N", 0.8333, 1.0, 0.3751], ["N", 0.6667, 0.1667, 0.3751], ["N", 0.8333, 0.5, 0.3751], ["N", 0.0, 0.8333, 0.3751], ["N", 1.0, 0.3333, 0.3751], ["H", 0.3333, 1.0, 0.3526], ["H", 0.1667, 0.1667, 0.3526], ["H", 0.3333, 0.5, 0.3526], ["H", 0.5, 0.8333, 0.3526], ["H", 0.6667, 0.6667, 0.3526], ["H", 0.6667, 0.1667, 0.3526], ["H", 0.8333, 0.5, 0.3526], ["H", 0.0, 0.8333, 0.3526], ["H", 1.0, 0.3333, 0.3526], ["Ga", 0.0016, 0.5007, 0.9991], ["Ga", 0.1679, 0.8385, 0.9979], ["Ga", 0.9945, 0.997, 0.9999], ["Ga", 0.1667, 0.334, 0.0007], ["Ga", 0.3325, 0.6724, 0.9973], ["Ga", 0.3335, 0.1692, 0.9993], ["Ga", 0.5026, 0.5044, 0.9988], ["Ga", 0.6624, 0.8298, 0.0006], ["Ga", 0.4961, 0.999, 0.9996], ["Ga", 0.6675, 0.3368, 0.0086], ["Ga", 0.8397, 0.669, 0.0005], ["Ga", 0.8342, 0.1722, 0.0017], ["N", 0.1662, 0.6707, 0.0131], ["N", 0.333, 0.0032, 0.0139], ["N", 0.1657, 0.1657, 0.0138], ["N", 0.3354, 0.5046, 0.013], ["N", 0.4981, 0.8351, 0.0141], ["N", 0.499, 0.3361, 0.0142], ["N", 0.6697, 0.6662, 0.0143], ["N", 0.8293, 0.0014, 0.0143], ["N", 0.6633, 0.1666, 0.0148], ["N", 0.8363, 0.5006, 0.0153], ["N", 0.0031, 0.8365, 0.0145], ["N", 0.0015, 0.3358, 0.015], ["Ga", 0.1674, 0.668, 0.0561], ["Ga", 0.3326, 0.9998, 0.0566], ["Ga", 0.1661, 0.1662, 0.0567], ["Ga", 0.3337, 0.5016, 0.0562], ["Ga", 0.4992, 0.8329, 0.0567], ["Ga", 0.4974, 0.3337, 0.0579], ["Ga", 0.6672, 0.6665, 0.0569], ["Ga", 0.8329, 0.9996, 0.057], ["Ga", 0.6658, 0.1643, 0.0582], ["Ga", 0.8363, 0.5024, 0.0582], ["Ga", 0.0015, 0.8343, 0.0569], ["Ga", 0.0008, 0.3343, 0.0574], ["N", 0.0, 0.5, 0.0713], ["N", 0.1667, 0.8333, 0.0713], ["N", 0.0, 0.0, 0.0713], ["N", 0.1667, 0.3333, 0.0713], ["N", 0.3333, 0.6667, 0.0713], ["N", 0.3333, 0.1667, 0.0713], ["N", 0.5, 0.5, 0.0713], ["N", 0.6667, 0.8333, 0.0713], ["N", 0.5, 0.0, 0.0713], ["N", 0.6667, 0.3333, 0.0713], ["N", 0.8333, 0.6667, 0.0713], ["N", 0.8333, 0.1667, 0.0713], ["Ga", 0.0, 0.5, 0.1144], ["Ga", 0.1667, 0.8333, 0.1144], ["Ga", 0.0, 0.0, 0.1144], ["Ga", 0.1667, 0.3333, 0.1144], ["Ga", 0.3333, 0.6667, 0.1144], ["Ga", 0.3333, 0.1667, 0.1144], ["Ga", 0.5, 0.5, 0.1144], ["Ga", 0.6667, 0.8333, 0.1144], ["Ga", 0.5, 0.0, 0.1144], ["Ga", 0.6667, 0.3333, 0.1144], ["Ga", 0.8333, 0.6667, 0.1144], ["Ga", 0.8333, 0.1667, 0.1144], ["N", 0.1667, 0.6667, 0.1285], ["N", 0.3333, 1.0, 0.1285], ["N", 0.1667, 0.1667, 0.1285], ["N", 0.3333, 0.5, 0.1285], ["N", 0.5, 0.8333, 0.1285], ["N", 0.5, 0.3333, 0.1285], ["N", 0.6667, 0.6667, 0.1285], ["N", 0.8333, 1.0, 0.1285], ["N", 0.6667, 0.1667, 0.1285], ["N", 0.8333, 0.5, 0.1285], ["N", 0.0, 0.8333, 0.1285], ["N", 1.0, 0.3333, 0.1285], ["Ga", 0.1667, 0.6667, 0.1716], ["Ga", 0.3333, 1.0, 0.1716], ["Ga", 0.1667, 0.1667, 0.1716], ["Ga", 0.3333, 0.5, 0.1716], ["Ga", 0.5, 0.8333, 0.1716], ["Ga", 0.5, 0.3333, 0.1716], ["Ga", 0.6667, 0.6667, 0.1716], ["Ga", 0.8333, 1.0, 0.1716], ["Ga", 0.6667, 0.1667, 0.1716], ["Ga", 0.8333, 0.5, 0.1716], ["Ga", 0.0, 0.8333, 0.1716], ["Ga", 1.0, 0.3333, 0.1716], ["N", 0.0, 0.5, 0.1857], ["N", 0.1667, 0.8333, 0.1857], ["N", 0.0, 0.0, 0.1857], ["N", 0.1667, 0.3333, 0.1857], ["N", 0.3333, 0.6667, 0.1857], ["N", 0.3333, 0.1667, 0.1857], ["N", 0.5, 0.5, 0.1857], ["N", 0.6667, 0.8333, 0.1857], ["N", 0.5, 0.0, 0.1857], ["N", 0.6667, 0.3333, 0.1857], ["N", 0.8333, 0.6667, 0.1857], ["N", 0.8333, 0.1667, 0.1857], ["Ga", 0.0, 0.5, 0.2288], ["Ga", 0.1667, 0.8333, 0.2288], ["Ga", 0.0, 0.0, 0.2288], ["Ga", 0.1667, 0.3333, 0.2288], ["Ga", 0.3333, 0.6667, 0.2288], ["Ga", 0.3333, 0.1667, 0.2288], ["Ga", 0.5, 0.5, 0.2288], ["Ga", 0.6667, 0.8333, 0.2288], ["Ga", 0.5, 0.0, 0.2288], ["Ga", 0.6667, 0.3333, 0.2288], ["Ga", 0.8333, 0.6667, 0.2288], ["Ga", 0.8333, 0.1667, 0.2288], ["N", 0.1667, 0.6667, 0.2429], ["N", 0.3333, 1.0, 0.2429], ["N", 0.1667, 0.1667, 0.2429], ["N", 0.3333, 0.5, 0.2429], ["N", 0.5, 0.8333, 0.2429], ["N", 0.5, 0.3333, 0.2429], ["N", 0.6667, 0.6667, 0.2429], ["N", 0.8333, 1.0, 0.2429], ["N", 0.6667, 0.1667, 0.2429], ["N", 0.8333, 0.5, 0.2429], ["N", 0.0, 0.8333, 0.2429], ["N", 1.0, 0.3333, 0.2429], ["H", 0.3333, 1.0, 0.2654], ["H", 0.1667, 0.1667, 0.2654], ["H", 0.3333, 0.5, 0.2654], ["H", 0.5, 0.8333, 0.2654], ["H", 0.6667, 0.6667, 0.2654], ["H", 0.6667, 0.1667, 0.2654], ["H", 0.8333, 0.5, 0.2654], ["H", 0.0, 0.8333, 0.2654], ["H", 1.0, 0.3333, 0.2654], ["Mg", 0.2282, 0.9492, 0.797], ["Y", 0.6194, 0.0971, 0.7463], ["Y", 0.923, 0.8715, 0.8768], ["O", 0.8422, 0.8397, 0.7172], ["Mg", 0.3396, 0.0274, 0.9398], ["O", 0.5887, 0.9179, 0.7792], ["Y", 0.5428, 0.2483, 0.8107], ["Y", 0.3267, 0.2232, 0.8682], ["Mg", 0.9953, 0.9062, 0.7525], ["Y", 0.0368, 0.0751, 0.8176], ["O", 0.4959, 0.0172, 0.9592], ["O", 0.9967, 0.4824, 0.7757], ["O", 0.9976, 0.0008, 0.6614], ["O", 0.1291, 0.0384, 0.7801], ["O", 0.6422, 0.3137, 0.9188], ["O", 0.3764, 0.5981, 0.8391], ["Y", 0.1835, 0.1909, 0.6858], ["O", 0.9685, 0.2266, 0.8017], ["O", 0.6502, 0.0452, 0.9093], ["O", 0.3358, 0.6839, 0.9572], ["O", 0.7902, 0.2356, 0.8616], ["O", 0.3583, 0.7018, 0.6585], ["O", 0.326, 0.1559, 0.6573], ["O", 0.1495, 0.0043, 0.7186], ["Y", 0.6775, 0.813, 0.7533], ["O", 0.1895, 0.2727, 0.8428], ["Y", 0.2315, 0.9008, 0.8619], ["O", 0.9745, 0.1668, 0.9141], ["Y", 0.0146, 0.2749, 0.8717], ["O", 0.2096, 0.3451, 0.7657], ["O", 0.0246, 0.7534, 0.7705], ["O", 0.323, 0.6285, 0.7781], ["O", 0.5112, 0.5007, 0.9582], ["Y", 0.6335, 0.6485, 0.6867], ["Y", 0.2146, 0.4408, 0.8103], ["O", 0.7472, 0.69, 0.8501], ["Mg", 0.4948, 0.355, 0.9298], ["O", 0.4911, 0.3501, 0.7777], ["Y", 0.1765, 0.6789, 0.7579], ["O", 0.9706, 0.9896, 0.96], ["Y", 0.3221, 0.5026, 0.9322], ["Mg", 0.5979, 0.1786, 0.8851], ["O", 0.3184, 0.3163, 0.9096], ["Mg", 0.561, 0.4856, 0.7461], ["O", 0.1717, 0.3394, 0.656], ["O", 0.5685, 0.8824, 0.8514], ["O", 0.6711, 0.4826, 0.7119], ["Mg", 0.9993, 0.3097, 0.6713], ["O", 0.8633, 0.6587, 0.9614], ["O", 0.5146, 0.6195, 0.7287], ["Mg", 0.6602, 0.1776, 0.9414], ["Mg", 0.2259, 0.5917, 0.8742], ["Mg", 0.3144, 0.983, 0.7244], ["O", 0.5488, 0.2967, 0.8586], ["Y", 0.8271, 0.4605, 0.6853], ["O", 0.7254, 0.6311, 0.7673], ["Y", 0.8281, 0.0176, 0.6953], ["O", 0.4947, 0.0928, 0.704], ["O", 0.8219, 0.1543, 0.6588], ["O", 0.1583, 0.3271, 0.9604], ["O", 0.1458, 0.025, 0.8911], ["O", 0.3845, 0.0463, 0.7647], ["Mg", 0.7822, 0.0604, 0.7914], ["O", 0.6698, 0.3188, 0.6555], ["Y", 0.5035, 0.2848, 0.6851], ["Y", 0.4284, 0.8479, 0.9196], ["O", 0.8216, 0.191, 0.9615], ["O", 0.2098, 0.7452, 0.8946], ["Y", 0.7105, 0.671, 0.9344], ["O", 0.3991, 0.0326, 0.8975], ["Y", 0.9917, 0.3032, 0.7482], ["O", 0.8202, 0.0834, 0.7474], ["O", 0.306, 0.8081, 0.7164], ["O", 0.6605, 0.8407, 0.6612], ["Y", 0.8834, 0.3661, 0.8179], ["O", 0.9011, 0.0433, 0.856], ["O", 0.4068, 0.6651, 0.8996], ["O", 0.3645, 0.3117, 0.7157], ["O", 0.6537, 0.8111, 0.9607], ["O", 0.0002, 0.4919, 0.9593], ["O", 0.7393, 0.841, 0.9021], ["Y", 0.5619, 0.6886, 0.868], ["O", 0.0809, 0.4669, 0.8436], ["Y", 0.8505, 0.5363, 0.7512], ["O", 0.0013, 0.4791, 0.6578], ["Y", 0.1755, 0.6377, 0.686], ["O", 0.6985, 0.2031, 0.7911], ["Y", 0.4379, 0.7951, 0.8128], ["O", 0.0365, 0.874, 0.836], ["O", 0.3443, 0.1841, 0.9585], ["Y", 0.7942, 0.001, 0.937], ["Y", 0.1428, 0.1419, 0.9329], ["O", 0.7744, 0.4826, 0.8211], ["O", 0.26, 0.8154, 0.8189], ["O", 0.8115, 0.335, 0.726], ["O", 0.159, 0.513, 0.7242], ["Mg", 0.0022, 0.3349, 0.9401], ["Y", 0.2947, 0.2064, 0.7576], ["O", 0.1646, 0.814, 0.6598], ["Y", 0.0082, 0.8298, 0.6868], ["O", 0.3263, 0.0935, 0.8295], ["Mg", 0.7276, 0.0282, 0.8702], ["O", 0.0179, 0.2157, 0.7056], ["Y", 0.4854, 0.9027, 0.6828], ["O", 0.583, 0.53, 0.8988], ["O", 0.6164, 0.9197, 0.7159], ["O", 0.1841, 0.8585, 0.957], ["O", 0.8452, 0.9056, 0.7899], ["O", 0.123, 0.447, 0.9056], ["O", 0.992, 0.6426, 0.7121], ["Mg", 0.321, 0.5177, 0.742], ["O", 0.8905, 0.6742, 0.901], ["Y", 0.0413, 0.6686, 0.9319], ["Y", 0.7302, 0.4991, 0.8723], ["Y", 0.8525, 0.7131, 0.8083], ["O", 0.5081, 0.4767, 0.6589], ["O", 0.8273, 0.6576, 0.661]]}, "definitions": "The barrier for holes is the channel's valence edge less the insulator's, and that for electrons is the insulator's conduction edge less the channel's. By our own rule, the glass's valence edge passes over one filled level for every 20 anions, which in oxides usually puts it 0.2 to 0.7 eV under the highest, and with nitrogen can put it further. Its conduction edge passes over up to as many empty levels that are spread over fewer than ten atoms.", "run_times": ["r²SCAN and HSE06 on the channel's crystal (4 atoms): 11 s on 16 vCPUs (Intel Xeon).", "melt, quench and vibrations of the glass with PET-MAD, 6 runs (101 atoms): 1,499 to 1,722 s each on 4 vCPUs (AMD EPYC).", "r²SCAN relaxation of the glass in the DFT code, 6 runs (101 atoms): 136 to 743 s each on 16 vCPUs (AMD EPYC, Intel Xeon).", "levels of the glass in the DFT code, once with HSE06 and twice with dielectric-dependent PBE0, 6 runs (101 atoms): 193 to 607 s each on 16 vCPUs (AMD EPYC, Intel Xeon).", "melt and quench of the insulator on the channel with PET-MAD, 10 runs (285 atoms): 674 to 2,874 s each on 16 vCPUs (AMD EPYC, Intel Xeon).", "r²SCAN relaxation of the stack in the DFT code, 10 runs (375 atoms): 309 to 876 s each on 16 vCPUs (AMD EPYC, Intel Xeon)."]}